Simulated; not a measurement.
{"formula": "Rb6OBr4", "space_group": "R-3c", "property": "refractive index and optical absorption", "method": {"name": "r²SCAN+rVV10 by independent particles, moved to HSE06's gap, without excitons, local fields, phonons or spin–orbit coupling", "program": "dft", "known_error": "In our tests on 54 crystals with direct gaps over 1.2 eV, it missed the refractive index measured below the gap by 3% on average, while Abbe numbers were about a quarter too high, and absorption near the edge was often only half the measured."}, "notes": ["The onsets share the error of HSE06's gap. In our tests on 150 semiconductors to which it gave 1 to 4 eV, HSE06 missed the measured gap by 0.3 eV on average, and was up to about 1 eV too narrow in ionic ones.", "The remaining notes are on the crystal's structure and ground state.", "The gap in r²SCAN+rVV10 is typically 20 to 30% too narrow, by our tests."], "values": {"refractive_index_at_long_wavelengths": 1.63, "electronic_permittivity": 2.67, "refractive_index_at_589_nm": 1.66, "refractive_index_at_589_nm_by_polarisation": {"across c": 1.66, "along c": 1.67}, "birefringence_at_long_wavelengths": 0.001, "birefringence_at_589_nm": 0.001, "abbe_number": 24, "onset_of_direct_absorption_at_1_per_μm_eV": 2.99, "onset_above_band_gap_eV": 0.13, "onset_of_direct_absorption_at_10_per_μm_eV": 5.93, "direct_absorption_at_589_nm_per_μm": 0, "efficiency_of_an_ideal_solar_cell_0.5_μm_thick_by_direct_absorption_percent": 4.1}, "structure": {"cell": {"a": 12.864, "c": 16.465}, "sites": [["Rb", "36f", 0.0253, 0.1823, 0.4041], ["O", "6b", 0, 0, 0], ["Br", "6a", 0, 0, 0.25], ["Br", "18e", 0.3711, 0, 0.25]], "relaxed_in": "r²SCAN+rVV10", "starting_structure": "a measured one from the Crystallography Open Database"}, "ground_state": {"method": "r²SCAN+rVV10", "program": "dft", "energy_above_hull_meV_per_atom": 0, "magnetic_order": "none"}, "notes_on_the_results": {"notes": ["Every transition is moved up by 0.89 eV, which makes the least direct gap 2.86 eV, as in HSE06. That is also its band gap.", "The transition across r²SCAN+rVV10's least direct gap, at Γ, is weak: its Kane energy 2|p|²/m is 0.18 eV, as a mean over polarisations (0.00 across c and 0.54 along c). The first transition at that point whose mean Kane energy is 1 eV or more lies 2.91 eV higher.", "The polarisations' onsets lie close together: their spread, from where one reaches 1 per μm to where all do, is 0.04 eV.", "Up to 10 eV, the mean ε₂, smoothed, has a peak of 3.9 at 8.5 eV.", "Sunlight (AM1.5G) offers 2.7 mA/cm² above the band gap of 2.86 eV, of which a film 500 nm thick on a mirror, with no reflection at its front, absorbs 1.8. With only the radiative loss of a perfect absorber with that gap, a film's efficiency would be 4.1%."]}, "run_times": {"this_property": ["HSE06 single point with band energies (22 atoms, 3×3×3 k-mesh, bands at 3 k-points): 22 s on 32 vCPUs (AMD EPYC).", "r²SCAN+rVV10 single point with independent-particle optics, 2 runs (22 atoms, 3×3×3 k-mesh): 43 s (1 k-point for the optics, 45 empty bands) and 9.8 min (133 empty bands) on 4 vCPUs (AMD EPYC).", "Together these used 54 vCPU-minutes."]}}